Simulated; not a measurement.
{"material": "monolayer BiOI on Pd(110)", "family": "contacts to monolayer semiconductors", "design": {"channel": "BiOI", "contact": "Pd", "face": "(110)"}, "system": "monolayer BiOI on Pd(110)", "channel": "BiOI", "contact": "Pd", "contact_structure": "fcc", "contact_face": "(110)", "method": "One unstrained sheet on a slab of the contact, relaxed in r²SCAN+rVV10 by our DFT code, with 0.1 eV of Gaussian smearing, from a structure that the learned potential PET-MAD had chosen and relaxed. The Fermi level and the electrostatic potential are from r²SCAN+rVV10 single points in our DFT code. The work of separation is from r²SCAN+rVV10 single points on the whole and its two parts, in our DFT code. The free sheet's HSE06 band edges, from our DFT code, with spin–orbit shifts from HSE06 runs with and without the coupling in our DFT code, are placed by the electrostatic potential at the sheet's innermost atoms. The values are the cells' weighted mean. The check against measurements used spin–orbit shifts from r²SCAN+rVV10 in VASP, and wasn't repeated with the shifts that are used here.", "check_against_measurements": {"summary": "Against published spectra of 18 monolayers on clean conductors (such as those of Bruix et al.), hole barriers were 0.20 eV off (root mean square, and 0.64 at worst), and the change from one channel to another 0.13 eV off, while three monolayer transistors' electron barriers (Xing et al. and Liu et al.) were 0.16 to 0.63 eV under the calculated ones. The change from one contact to another is much less sure: in those spectra it was 0.23 eV off, no better than predicting no change (0.20), and in devices, mostly of thicker flakes that were calculated as one sheet, it was 0.34 eV off against 0.42, a gain that rests on one laboratory's series, with only 5 of 14 large calculated changes measured at half their size or more. One more measured contact gave no result, as its relaxation didn't settle. A later comparison, with one spectrum each of MoSSe, WSSe, PtTe₂, phosphorene, arsenene and PbI₂ (such as that of Sakano et al.), was worse: their hole barriers were 0.38 eV off (0.73 for phosphorene), and a change of channel 0.41 eV, against 0.73 for predicting none. Beyond those, only the dichalcogenides of Mo and W, PtSe₂, InSe and GaSe were compared. The other properties, the metallic compounds and most of the other contacts weren't.", "properties": {"electron barrier": {"bar": "missed, with an error of 0.23 eV in a change of contact in spectra, against 0.20 for predicting no change, though it met the bar in devices and, over all the spectra, for a change of channel", "least_change_taken_as_resolved": "0.45 eV"}, "hole barrier": {"bar": "missed, with an error of 0.23 eV in a change of contact in spectra, against 0.20 for predicting no change, though it met the bar in devices and, over all the spectra, for a change of channel", "least_change_taken_as_resolved": "0.45 eV"}}, "failed": {"a barrier's change between two contacts, against spectra": "an error in a change of 0.23 eV, against a bar of 0.40 and 0.20 for predicting no change, though it beat that against devices"}}, "limits": "This is an ideal, clean and static contact to an undoped sheet, unlike a metal that is evaporated straight onto one. The free sheet's edges are moved rigidly, which leaves out the contact's screening of the gap and the mixing of their states. Barriers read from transistors can be far lower. Only pure Fe, Co and Ni have spin, and no charge density wave is looked for, though a contact's free top layer can relax into one. The sheet can shift one thin slab's work function by up to about 0.3 eV.", "caution": "Some of these results are doubtful; see the notes after them.", "definitions": "The electron barrier is the sheet's conduction edge less the Fermi level, and the hole barrier the Fermi level less its valence edge. The spacing is between the two facing planes of atoms. The work of separation parts the two without letting either relax.", "free_sheet": {"structure": "matlockite type", "lattice_A": [3.984, 3.984], "ionisation_energy_eV": 6.767, "electron_affinity_eV": 4.824}, "values": {"electron_barrier_eV": -0.287, "hole_barrier_eV": 2.23, "work_function_of_slab_underside_eV": 4.871, "vacuum_level_change_on_adding_sheet_eV": -0.307, "rigid_work_of_separation_J_per_m2": 1.072, "spacing_between_outer_planes_A": 1.825}, "cells": [{"contact_thickness": "6 planes", "contact_strains": [0.0245, -0.0341], "area_A2": 31.75, "weight": 0.5, "values": {"electron_barrier_eV": -0.287, "hole_barrier_eV": 2.23, "work_function_of_slab_underside_eV": 4.801, "vacuum_level_change_on_adding_sheet_eV": -0.233, "rigid_work_of_separation_J_per_m2": 1.081, "spacing_between_outer_planes_A": 1.847}, "largest_force_eV_per_A": 0.038, "structure_from_learned_potential": {"cell_A": [[3.984, 0.0, 0.0], [0.0, 7.969, 0.0], [0.0, 0.0, 29.054]], "symbols": ["Bi", "I", "Bi", "O", "O", "I", "Bi", "I", "Bi", "O", "O", "I", "Pd", "Pd", "Pd", "Pd", "Pd", "Pd", "Pd", "Pd", "Pd", "Pd", "Pd", "Pd", "Pd", "Pd", "Pd", "Pd", "Pd", "Pd"], "positions_A": [[1.994, -0.195, 20.187], [3.98, 1.786, 22.054], [3.984, 1.793, 17.743], [1.994, 1.795, 18.937], [3.985, -0.199, 18.943], [1.996, -0.198, 15.812], [1.994, 3.784, 20.189], [3.98, 5.771, 22.052], [3.984, 5.774, 17.754], [1.993, 5.771, 18.938], [3.984, 3.782, 18.94], [1.995, 3.789, 15.7], [0.0, 0.002, 13.889], [-0.0, 2.662, 13.898], [-0.001, 5.314, 13.886], [1.992, 6.635, 12.479], [1.993, 1.336, 12.49], [1.991, 3.987, 12.451], [3.984, 5.313, 11.1], [3.984, 0.0, 11.1], [3.984, 2.656, 11.1], [1.992, 3.984, 9.7], [1.992, 6.641, 9.7], [1.992, 1.328, 9.7], [3.984, 2.656, 8.276], [3.984, 5.313, 8.276], [3.984, 0.0, 8.276], [1.992, 1.328, 7.0], [1.992, 3.984, 7.0], [1.992, 6.641, 7.0]]}, "structure_after_dft": {"cell_A": [[3.984, 0.0, 0.0], [0.0, 7.969, 0.0], [0.0, 0.0, 29.054]], "symbols": ["Bi", "I", "Bi", "O", "O", "I", "Bi", "I", "Bi", "O", "O", "I", "Pd", "Pd", "Pd", "Pd", "Pd", "Pd", "Pd", "Pd", "Pd", "Pd", "Pd", "Pd", "Pd", "Pd", "Pd", "Pd", "Pd", "Pd"], "positions_A": [[1.993, -0.19, 20.101], [3.985, 1.796, 21.947], [3.985, 1.805, 17.659], [1.994, 1.808, 18.866], [3.985, -0.183, 18.877], [1.993, -0.179, 15.803], [1.993, 3.795, 20.103], [3.985, 5.784, 21.946], [3.985, 5.786, 17.656], [1.994, 5.781, 18.865], [3.985, 3.793, 18.875], [1.995, 3.816, 15.659], [-0.002, -0.043, 13.864], [-0.001, 2.613, 13.904], [-0.002, 5.276, 13.884], [1.991, 6.616, 12.51], [1.991, 1.316, 12.517], [1.991, 3.966, 12.484], [3.984, 5.313, 11.121], [3.984, 0.0, 11.121], [3.984, 2.656, 11.121], [1.992, 3.984, 9.77], [1.992, 6.641, 9.77], [1.992, 1.328, 9.77], [3.984, 2.656, 8.339], [3.984, 5.313, 8.339], [3.984, 0.0, 8.339], [1.992, 1.328, 7.096], [1.992, 3.984, 7.096], [1.992, 6.641, 7.096]]}}, {"contact_thickness": "7 planes", "contact_strains": [0.0245, -0.0341], "area_A2": 31.75, "weight": 0.5, "values": {"electron_barrier_eV": -0.287, "hole_barrier_eV": 2.23, "work_function_of_slab_underside_eV": 4.941, "vacuum_level_change_on_adding_sheet_eV": -0.38, "rigid_work_of_separation_J_per_m2": 1.063, "spacing_between_outer_planes_A": 1.803}, "largest_force_eV_per_A": 0.027, "structure_from_learned_potential": {"cell_A": [[3.984, 0.0, 0.0], [0.0, 7.969, 0.0], [0.0, 0.0, 30.457]], "symbols": ["Bi", "I", "Bi", "O", "O", "I", "Bi", "I", "Bi", "O", "O", "I", "Pd", "Pd", "Pd", "Pd", "Pd", "Pd", "Pd", "Pd", "Pd", "Pd", "Pd", "Pd", "Pd", "Pd", "Pd", "Pd", "Pd", "Pd", "Pd", "Pd", "Pd"], "positions_A": [[2.004, 2.227, 21.586], [4.003, 4.209, 23.457], [3.996, 4.213, 19.141], [2.005, 4.215, 20.336], [3.998, 2.224, 20.341], [2.005, 2.226, 17.188], [2.005, 6.205, 21.588], [4.003, 8.194, 23.454], [3.996, 8.194, 19.153], [2.005, 8.194, 20.337], [3.998, 6.202, 20.34], [2.002, 6.214, 17.127], [0.002, 0.007, 15.246], [-0.0, 2.662, 15.276], [0.001, 5.323, 15.286], [1.993, 6.645, 13.847], [1.992, 1.326, 13.863], [1.992, 3.992, 13.886], [3.984, 5.313, 12.474], [3.984, 0.0, 12.474], [3.984, 2.656, 12.474], [1.992, 3.984, 11.087], [1.992, 6.641, 11.087], [1.992, 1.328, 11.087], [3.984, 2.656, 9.708], [3.984, 5.313, 9.708], [3.984, 0.0, 9.708], [1.992, 1.328, 8.278], [1.992, 3.984, 8.278], [1.992, 6.641, 8.278], [3.984, 0.0, 7.0], [3.984, 2.656, 7.0], [3.984, 5.313, 7.0]]}, "structure_after_dft": {"cell_A": [[3.984, 0.0, 0.0], [0.0, 7.969, 0.0], [0.0, 0.0, 30.457]], "symbols": ["Bi", "I", "Bi", "O", "O", "I", "Bi", "I", "Bi", "O", "O", "I", "Pd", "Pd", "Pd", "Pd", "Pd", "Pd", "Pd", "Pd", "Pd", "Pd", "Pd", "Pd", "Pd", "Pd", "Pd", "Pd", "Pd", "Pd", "Pd", "Pd", "Pd"], "positions_A": [[2.024, 2.661, 21.481], [4.018, 4.651, 23.326], [4.012, 4.654, 19.037], [2.026, 4.661, 20.245], [4.017, 2.66, 20.256], [2.019, 2.664, 17.203], [2.023, 6.646, 21.48], [4.018, 8.639, 23.326], [4.012, 8.637, 19.037], [2.026, 8.63, 20.244], [4.019, 6.647, 20.248], [2.048, 6.645, 17.006], [0.001, 0.014, 15.315], [0.004, 2.658, 15.269], [0.003, 5.304, 15.321], [1.992, 6.641, 13.869], [1.991, 1.317, 13.906], [1.991, 3.996, 13.906], [3.984, 5.313, 12.519], [3.984, 0.0, 12.519], [3.984, 2.656, 12.519], [1.992, 3.984, 11.143], [1.992, 6.641, 11.143], [1.992, 1.328, 11.143], [3.984, 2.656, 9.774], [3.984, 5.313, 9.774], [3.984, 0.0, 9.774], [1.992, 1.328, 8.353], [1.992, 3.984, 8.353], [1.992, 6.641, 8.353], [3.984, 0.0, 7.092], [3.984, 2.656, 7.092], [3.984, 5.313, 7.092]]}}], "notes_on_the_results": {"notes": ["in the slab's own method the sheet's conduction edge lies at −0.13 eV from the Fermi level, so with 0.1 eV of smearing electrons enter that band and hold the Fermi level there; the electron barrier uses HSE06's edge with its spin–orbit shift, which lies at −0.16 eV from that one", "a negative electron barrier means that there is none, and its size is overstated, by up to 0.16 eV, since in the slab's own method, which has no spin–orbit coupling, that band begins to fill so much later", "the sheet is chemically bound, by over 1 J/m², so mixed states may lie in its gap, and the barriers only say where the free sheet's edges would lie"]}, "run_times": ["starting structure from the learned potential PET-MAD, 2 runs (30 to 33 atoms): 22 to 24 s each on 16 vCPUs (Intel Xeon).", "r²SCAN+rVV10 relaxation in our DFT code, 2 runs (30 to 33 atoms): 69 to 402 s each on 16 vCPUs (AMD EPYC).", "r²SCAN+rVV10 single point in our DFT code, 2 runs (30 to 33 atoms): 69 to 148 s each on 16 vCPUs (AMD EPYC, Intel Xeon).", "r²SCAN+rVV10 single points on the whole and its two parts in our DFT code, 2 runs (30 to 33 atoms): 86 to 160 s each on 16 vCPUs (AMD EPYC, Intel Xeon).", "HSE06 run on the free sheet of BiOI for its spin–orbit shifts, without the coupling, started from r²SCAN, in our DFT code (6 atoms): 30 s on 16 vCPUs (Intel Xeon).", "HSE06 run on the free sheet of BiOI for its spin–orbit shifts, with the coupling, started from r²SCAN, in our DFT code (6 atoms): 369 s on 16 vCPUs (Intel Xeon)."]}